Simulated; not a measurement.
{"formula": "Fe2Co2Ni", "space_group": "I4/mmm", "property": "relaxed structure and formation energy", "method": {"name": "r²SCAN", "program": "dft", "known_error": "On magnetic metals in our tests, it missed measured formation enthalpies by 0.08 eV per atom and volumes by 2% on average. Its competing phases and elements may have used any of our builds. Put on one zero, their energies agreed within 0.13 meV per atom in nine of ten, but about one magnetic run in fifty ended in another state."}, "notes": ["A learned potential took the relaxation's first steps, and DFT finished it. No distortion of lower symmetry was looked for, except any that an order of spins or orbitals brings, so the crystal may be unstable against one.", "The hull is built from a list of measured and predicted phases of these elements, in the same method. Most of those were relaxed by a learned potential and then loosely by DFT, which in a few left the potential's cell as it was.", "In our tests the cohesive energies of 22 transition metals missed by 0.4 eV per atom on average, and a compound carries its elements' errors in proportion.", "The states at the Fermi level are averaged over about 0.1 eV.", "The formation energy is relative to ferromagnetic bcc Fe, ferromagnetic fcc Co (lower in r²SCAN than its usual form) and ferromagnetic fcc Ni.", "Our list of phases has no other structure of this formula, so none was compared.", "r²SCAN puts the magnetic metals Cr, Fe and Co too low in energy beside many of their compounds, so one that has been made can seem unstable, most of all where that element is among its competing phases. In our tests, the formation energies of CoSb, Co₂P, Zr₂Co, HfCo₂, FeGe, FeSi and Cr₃Si lay about 0.1 to 0.2 eV per atom above measured ones, but those of Pt's alloys with Cr or Fe (CrPt₃, FePt, FePt₃ and Fe₃Pt) lay about as far below.", "r²SCAN can give a metal moments that are too large, or that the real one lacks, and can choose the wrong order."], "caution": "Some of these results are doubtful; see the notes after them.", "values": {"formation_energy_eV_per_atom": -0.093, "energy_above_hull_meV_per_atom": 88, "cohesive_energy_eV_per_atom": 4.78, "band_gap_eV": 0.0, "states_at_fermi_level_per_eV_per_atom": 0.69, "unenhanced_sommerfeld_coefficient_mJ_per_K2_per_mol_of_atoms": 1.63, "density_g_per_cm3": 8.43, "volume_Å3_per_atom": 11.36, "magnetic_order": "ferromagnetic", "kind_of_order_is_decided_in_this_method": true, "net_moment_μB_per_formula_unit": 10.49, "dimensions_of_bonding": 3, "is_polar": false, "nearest_neighbours_Å": {"Fe–Co": 2.41, "Fe–Ni": 2.47}, "neighbours": {"Fe": "5 Co (4 at 2.41 and 1 at 2.80 Å), 4 Ni at 2.47 Å and 5 Fe (4 at 2.85 and 1 at 2.87 Å)", "Co": "5 Fe (4 at 2.41 and 1 at 2.80 Å), 8 Co (4 at 2.50 and 4 at 2.85 Å) and 1 Ni at 2.76 Å", "Ni": "8 Fe at 2.47 Å, 2 Co at 2.76 Å and 4 Ni at 2.85 Å"}, "lowest_mixture_of_other_formulas": [{"formula": "FeCo", "space_group": "Pm-3m", "share_of_atoms": 0.68, "formation_energy_eV_per_atom": -0.219, "structure_is_from": "the Materials Project"}, {"formula": "FeNi3", "space_group": "Pm-3m", "share_of_atoms": 0.24, "formation_energy_eV_per_atom": -0.13, "structure_is_from": "the Materials Project"}, {"formula": "Co3Ni", "space_group": "P6_3/mmc", "share_of_atoms": 0.08, "formation_energy_eV_per_atom": -0.021, "structure_is_from": "the Materials Project"}], "energy_above_that_mixture_meV_per_atom": 88}, "structure": {"cell": {"a": 2.849, "c": 13.99}, "sites": [["Fe", "4e", 0, 0, 0.3973], ["Co", "4e", 0, 0, 0.1972], ["Ni", "2a", 0, 0, 0]], "relaxed_in": "r²SCAN", "before_relaxation": {"source": "a calculated one from the Alexandria database", "space_group": "Immm", "cell": {"a": 2.524, "b": 3.516, "c": 12.71}, "sites": [["Fe", "4i", 0, 0, 0.3982], ["Co", "4i", 0, 0, 0.202], ["Ni", "2a", 0, 0, 0]]}}, "notes_on_the_results": {"notes": ["The crystal's relaxation moved far from the starting structure.", "The crystal's relaxation began in space group Immm with 5 atoms in the primitive cell, and ended within 0.03 Å of the higher symmetry of space group I4/mmm."]}, "run_times": {"relaxation_and_ground_state": ["The learned potential PET-OMat, first guess at the structure, which DFT may not use (5 atoms): 8 s on 4 vCPUs (Intel Xeon).", "r²SCAN single point, 15 runs: from 14 s (5 atoms, 160 k-points, spin-polarised) to 75 s (10 atoms, 360 k-points, spin-polarised, light settings) on 4 vCPUs (Intel Xeon), summing to 6.7 min.", "r²SCAN single point, 11 runs (spin-polarised): from 9 s to 40 s (both of those: 10 atoms, 400 k-points, light settings) on 16 vCPUs, summing to 3.4 min.", "r²SCAN relaxation, 7 runs (spin-polarised): from 9 s (5 atoms, 640 k-points, 7 steps) to 93 s (20 atoms, 180 k-points, 9 steps) on 16 vCPUs, summing to 5.0 min.", "r²SCAN single point, 2 runs (5 atoms, spin-polarised, light settings): 57 s (972 k-points) and 6.4 min (720 k-points) on 4 vCPUs (Intel Xeon).", "r²SCAN single point with band energies (5 atoms, 1,620 k-points, bands at 571 k-points, spin-polarised): 21 s on 16 vCPUs (Intel Xeon).", "Together these used 3.3 vCPU-hours."]}}